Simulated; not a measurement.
{"formula": "Ba3Al2As4", "space_group": "Pnma", "property": "surface energy and band edges", "of": {"face": "(0 0 1)", "termination": "As, with 2 Al at 0.78 Å beneath it as cut"}, "method": {"name": "r²SCAN+rVV10 on a slab, with HSE06 for the band edges that are marked so", "program": "dft", "known_error": "In our tests on ten faces, ionisation energies were on average 0.4 eV off in HSE06 and 0.8 in r²SCAN, and up to 1.1 and 1.7 too low (MgO), and seven faces' affinities 0.3 and 0.4 eV off on average, and up to 0.9 and 1.2; the surface energy is untested."}, "notes": ["The cut isn't flat, but goes round some atoms.", "The cut breaks 9.1 Ba–As (3.23 to 3.57 Å) and 4.6 Al–As (2.54 Å) bonds per nm², besides 4.6 Ba–As (4.13 Å) contacts, for the two new faces together.", "The slab is bare and stoichiometric. A learned potential (PET-OMat) chose its cut and starting positions, from which r²SCAN+rVV10 relaxed it, with its middle held. A reconstruction may have been missed.", "The remaining notes are on the crystal's structure and ground state.", "The gap in r²SCAN+rVV10 is typically 20 to 30% too narrow, by our tests."], "values": {"surface_energy_J_per_m2": 0.83, "ionisation_energy_eV": 4.9, "electron_affinity_eV": 3.48, "ionisation_energy_hse06_eV": 5.04, "electron_affinity_hse06_eV": 3.29, "gap_at_face_eV": 1.43, "tensile_surface_stress_averaged_over_directions_N_per_m": -0.3, "outer_atoms_move_out_from_slab_middle_A": {"As": -0.01}}, "structure": {"cell": {"a": 7.441, "b": 11.796, "c": 11.88}, "sites": [["Ba", "4c", 0.0934, 0.25, 0.2384], ["Ba", "8d", 0.0807, 0.076, 0.8622], ["Al", "8d", 0.0593, 0.1256, 0.5374], ["As", "4c", 0.3148, 0.25, 0.4721], ["As", "4c", 0.4075, 0.25, 0.8258], ["As", "8d", 0.158, 0.559, 0.6136]], "relaxed_in": "r²SCAN+rVV10", "starting_structure": "a calculated one from the Materials Project", "slab": {"atoms": 72, "thickness_A": 23.8, "surface_cell": {"a": 7.44, "b": 11.8, "gamma": 90.0}}}, "ground_state": {"method": "r²SCAN+rVV10", "program": "dft", "energy_above_hull_meV_per_atom": 0, "magnetic_order": "none"}, "notes_on_the_results": {"notes": ["Another cut of this face gives 0.78 J/m².", "The remaining notes are on the crystal's structure and ground state.", "An estimate puts this formula's other structure higher. It rests on a stored DFT result in the DFT code's r²SCAN, shifted by a fit to the scale of the DFT code's r²SCAN+rVV10. Only the shift depends on a structure that a learned potential relaxed."]}, "run_times": {"this_property": ["The learned potential PET-OMat, first guess at the structure, which DFT may not use (36 atoms): 15 s on 4 vCPUs (AMD EPYC).", "The learned potential PET-OMat, screening and relaxations of candidate slabs, 4 runs: from 49 s (at most 128 atoms, 1 face) to 7.2 min (at most 128 atoms, 12 faces) on 16 vCPUs, summing to 12 min.", "r²SCAN+rVV10 relaxation in a fixed cell, 10 runs (cell with vacuum): from 29 s (36 atoms, 6 k-points, 5 steps) to 1.8 min (108 atoms, 4 k-points, 5 steps) on 16 vCPUs, summing to 9.5 min.", "r²SCAN+rVV10 single point, 17 runs: from 12 s (36 atoms, 18 k-points) to 1.7 min (108 atoms, 6 k-points, cell with vacuum) on 16 vCPUs, summing to 10 min.", "r²SCAN+rVV10 single point (36 atoms, 4 k-points, cell with vacuum): 38 s on 4 vCPUs (AMD EPYC).", "r²SCAN+rVV10 single point with band energies, 7 runs: from 11 s (36 atoms, 12 k-points, bands at 1 k-point) to 4.4 min (108 atoms, 6 k-points, bands at 14 k-points, cell with vacuum) on 16 vCPUs (AMD EPYC), summing to 15 min.", "HSE06 single point (36 atoms, 4 k-points): 21 s on 32 vCPUs (AMD EPYC).", "HSE06 single point, 5 runs (cell with vacuum): from 70 s (36 atoms, 4 k-points) to 2.6 min (72 atoms, 2 k-points) on 16 vCPUs (AMD EPYC), summing to 9.4 min.", "Together these used 15 vCPU-hours.", "These runs were for 5 cuts of its faces together."]}}